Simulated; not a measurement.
{"formula": "Pd3Cu2Zn", "space_group": "P4/mmm", "property": "relaxed structure and formation energy", "method": {"name": "r²SCAN", "program": "dft", "known_error": "On alloys and other crystals with few anions or none in our tests, it missed measured formation enthalpies by 0.05 eV per atom and volumes by 1.5% on average. Its competing phases and elements may have used any of our builds. Put on one zero, their energies agreed within 0.13 meV per atom in nine of ten, but about one magnetic run in fifty ended in another state."}, "notes": ["A learned potential took the relaxation's first steps, and DFT finished it. No distortion of lower symmetry was looked for, except any that an order of spins or orbitals brings, so the crystal may be unstable against one.", "The hull is built from a list of measured and predicted phases of these elements, in the same method. Most of those were relaxed by a learned potential and then loosely by DFT, which in a few left the potential's cell as it was.", "In our tests the cohesive energies of 22 transition metals missed by 0.4 eV per atom on average, and a compound carries its elements' errors in proportion.", "The states at the Fermi level are averaged over about 0.1 eV.", "A label such as Pd1 counts that element's sites, in the structure's order.", "The formation energy is relative to fcc Pd (ferromagnetic in r²SCAN, unlike the real metal; the moments lower that metal by about 10 meV per Pd atom), fcc Cu and hcp Zn."], "values": {"formation_energy_eV_per_atom": -0.321, "energy_above_hull_meV_per_atom": 15, "cohesive_energy_eV_per_atom": 3.91, "band_gap_eV": 0.0, "states_at_fermi_level_per_eV_per_atom": 0.21, "unenhanced_sommerfeld_coefficient_mJ_per_K2_per_mol_of_atoms": 0.49, "density_g_per_cm3": 10.56, "volume_Å3_per_atom": 13.42, "magnetic_order": "none", "dimensions_of_bonding": 3, "is_polar": false, "nearest_neighbours_Å": {"Pd–Cu": 2.57, "Pd–Zn": 2.6}, "neighbours": {"Pd1": "8 Cu at 2.57 Å and 6 Pd (2 at 2.98 and 4 at 3.00 Å)", "Pd2": "4 Zn at 2.60 Å, 4 Cu at 2.61 Å and 6 Pd (1 at 2.98 and 5 at 3.00 Å)", "Cu": "8 Pd (4 at 2.57 and 4 at 2.61 Å), 5 Cu (1 at 2.92 and 4 at 3.00 Å) and 1 Zn at 3.02 Å", "Zn": "8 Pd at 2.60 Å, 4 Zn at 3.00 Å and 2 Cu at 3.02 Å"}, "lowest_mixture_of_other_formulas": [{"formula": "Pd4Cu3Zn", "space_group": "I4/mmm", "share_of_atoms": 0.667, "formation_energy_eV_per_atom": -0.286, "structure_is_from": "Alexandria"}, {"formula": "Pd2CuZn", "space_group": "Fm-3m", "share_of_atoms": 0.333, "formation_energy_eV_per_atom": -0.421, "structure_is_from": "the Materials Project"}], "energy_above_that_mixture_meV_per_atom": 10}, "structure": {"cell": {"a": 2.998, "c": 8.955}, "sites": [["Pd", "1a", 0, 0, 0], ["Pd", "2g", 0, 0, 0.3324], ["Cu", "2h", 0.5, 0.5, 0.1628], ["Zn", "1d", 0.5, 0.5, 0.5]], "relaxed_in": "r²SCAN", "before_relaxation": {"source": "a calculated one from the Alexandria database", "space_group": "P4/mmm", "cell": {"a": 3.025, "c": 9.162}, "sites": [["Pd", "1a", 0, 0, 0], ["Pd", "2g", 0, 0, 0.3323], ["Cu", "2h", 0.5, 0.5, 0.1626], ["Zn", "1d", 0.5, 0.5, 0.5]]}}, "notes_on_the_results": {"notes": ["The crystal lies 15 meV per atom above another structure of this formula, one built by analogy with a form of MgPd₃Cu₂, in space group P-3m1. That structure has a formation energy of −0.336 eV per atom and 13.4 Å³ per atom, and is listed with 6 atoms in its primitive cell. On its own mesh of k-points, that structure's gap is zero in r²SCAN.", "No lower state came from starting with parallel spins."]}, "run_times": {"relaxation_and_ground_state": ["The learned potential PET-MAD, first guess at the structure, which DFT may not use (6 atoms): 8 s on 4 vCPUs (AMD EPYC).", "r²SCAN single point, 5 runs (6 atoms): from 8 s (392 k-points, light settings) to 14 s (1,152 k-points) on 4 vCPUs (AMD EPYC), summing to 55 s.", "r²SCAN relaxation (6 atoms, 432 k-points, 6 steps): 16 s on 4 vCPUs (AMD EPYC).", "r²SCAN single point with band energies (6 atoms, 486 k-points, bands at 247 k-points): 22 s on 4 vCPUs (AMD EPYC).", "Together these used 6.7 vCPU-minutes."]}}